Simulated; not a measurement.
{"formula": "Rb2GaNpS5", "space_group": "Cmc2_1", "property": "Mössbauer parameters", "of": {"nucleus": "237Np"}, "method": {"name": "r²SCAN+rVV10", "program": "dft", "known_error": "In our tests its isomer shifts missed 6 measured ones by 6 mm/s on average, of a range of 92."}, "notes": ["The parameters are for atoms at rest. They are calculated with harder PAW data than usual. Velocities are for the γ ray of 59.54 keV. The coupling is eQVzz, for the ground level's tabulated quadrupole moment Q of +3886 mb (Stone, IAEA, INDC(NDS)-0833, 2021).", "The isomer shift is against NpAl₂, from the density at the nucleus by a straight line that is fitted to the measured shifts of 6 sites. So few sites, of which only one is in a metal, make the known error itself unsure. The one of Np(VI) was missed by 16 mm/s when it was left out of the fit. We haven't compared this nucleus's calculated couplings with measured ones.", "Spin–orbit coupling is left out, which can move the gradients at and beside Np. In our tests it moved some heavy elements' by next to nothing, and Bi's in Bi₂Se₃ by over half.", "The gradients are those of the magnetic state, whose order, uneven filling of the orbitals or slight distortion can give a site a gradient or an asymmetry that the structure's symmetry forbids.", "The remaining notes are on the crystal's structure and ground state.", "A partly filled 5f shell has several states in r²SCAN, and a calculation can end in one that is up to 0.1 eV per atom above the lowest, with another gap and another ranking of the magnetic orders.", "The ground state's moments on neptunium are the spins alone, without the orbital moments that spin–orbit coupling brings. The real moments on neptunium, and their order, may be quite different, or they may vanish.", "r²SCAN puts the filled 5f levels of neptunium too high and the empty ones too low, so the real gap may be much wider than r²SCAN's.", "The ground state's band edges weren't searched for again with spin–orbit coupling, so its gap with that may be too wide. The ground state's two gaps alone don't show whether spin–orbit coupling has inverted the bands.", "r²SCAN+rVV10 can choose the wrong magnetic order, or give one to a crystal that really has none."], "caution": "The crystal's structure or ground state is in some doubt; see the notes after the results.", "structure": {"cell": {"a": 3.982, "b": 18.385, "c": 13.964}, "sites": [["Rb", "4a", 0, 0.1163, 0], ["Rb", "4a", 0, 0.1334, 0.3618], ["Ga", "4a", 0, 0.4384, 0.2667], ["Np", "4a", 0, 0.1986, 0.6612], ["S", "4a", 0, 0.0527, 0.6667], ["S", "4a", 0, 0.3013, 0.0389], ["S", "4a", 0, 0.3124, 0.294], ["S", "4a", 0, 0.3295, 0.6776], ["S", "4a", 0, 0.4999, 0.3962]], "relaxed_in": "r²SCAN+rVV10", "starting_structure": "a calculated one from the Alexandria database"}, "values": {"sites": {"Np": {"isomer_shift_mm_per_s": -19, "quadrupole_coupling_mm_per_s": null}}}, "ground_state": {"method": "r²SCAN+rVV10", "program": "dft", "energy_above_hull_meV_per_atom": 154, "magnetic_order": "antiferromagnetic", "kind_of_order_is_decided_in_this_method": false}, "notes_on_the_results": {"notes": ["At Np the calculation gives a quadrupole coupling eQVzz of −32.42 mm/s, from Vzz = −16.6 along a and η = 0.97, with Vzz in 10²¹ V/m².", "No quadrupole coupling is given as a value, since the f shell may be partly filled, and this calculation can't be relied on for which of its orbitals are filled.", "No hyperfine field is given, since at Np it usually comes mostly from the 5f electrons' orbital moment, which needs spin–orbit coupling.", "The remaining notes are on the crystal's structure and ground state.", "The magnetic order is undecided, since the lowest states are too close to rank with confidence."]}, "run_times": {"this_property": ["r²SCAN+rVV10 single point with electric field gradients (36 atoms, 40 k-points, spin-polarised, 800 eV cutoff): 3.9 min on 32 vCPUs (AMD EPYC)."]}}